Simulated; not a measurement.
{"fragment": "CH2CH", "formula": "C2H3", "face": "Ir(111)", "about": "Part of a network of reactions for the thermal atomic layer deposition of Ir on itself. The slab was cut from the crystal at rev-vdW-DF2's lattice (a = 3.859 Å), and is 11.1 Å thick, with its lowest 67% of atoms held. In rev-vdW-DF2's tests of this slab with Cl, CO and an adatom, a finer k-mesh than the energies' moved an energy of adsorption by up to 0.02 eV (1.0%), a wider cell (where the site was the same) by 0.05 eV (2.3%), and more held layers by 0.06 eV (2.9%), where the percentages are of those energies' mean size.", "method": "Plane-wave PAW DFT. rev-vdW-DF2 made the structures and vibrations, from starts that learned potentials proposed, and r²SCAN+rVV10, optB88-vdW and RPBE are single points on those structures. optB88-vdW is close kin to rev-vdW-DF2, so their agreement shows little, and RPBE has no dispersion, so it binds large fragments too weakly. A star marks what is adsorbed. Each fragment is alone in its cell on a clean face, where a film that grows is crowded and rough. Energies are electronic, with no zero-point energy unless they say so. The slab is Ir96, with its lowest 64 atoms held, in a cell of 1.03 nm² by 27.5 Å, with a dipole correction. Its k-mesh is 2×2 shifted for structures and 3×3 shifted for energies, which are extrapolated from a Gaussian smearing of 0.2 eV. Each energy had a search for lower electronic states. rev-vdW-DF2's also tested for a magnet, and the other methods have spin only where it found one. Free molecules and solids were relaxed in rev-vdW-DF2 too, in cells and meshes of their own, and each method has one cutoff for them and the slab. Atoms count as bonded within 1.22 times the sum of their covalent radii plus 0.1 Å, and hollows of different stacking aren't told apart. Wavenumbers are with the slab held still, so by the reduced mass the stretch of a bond to one of its atoms is too low, by up to about half where that atom is much the lighter.", "search": "The learned potential PET-MAD relaxed 40 starts, which were made by docking it at random sites. It then tried 16 changes to the lowest. Another learned potential relaxed 96 more starts. DFT relaxed 4 of the proposed structures.", "known_errors": ["Against 9 binding energies of H, O and small molecules on Ru, Rh and Ir, derived from measurements, the mean absolute error was 0.33 eV (29% of the mean size) in rev-vdW-DF2, 0.49 (43%) in r²SCAN+rVV10, 0.33 (29%) in optB88-vdW and 0.29 (25%) in RPBE. In rev-vdW-DF2, all of them were too strong. RPBE's error is mostly that of NH₃ and two alkanes, which it binds too weakly or not at all. In rev-vdW-DF2, 7 differences between them of over 0.2 eV (0.61 on average) were 25% off, and 100% had the right sign. So rev-vdW-DF2 missed our pass mark (0.2 eV and 25%, with differences under 50% off and 85% right in sign). Trends between faces are barely tested. No measured case had a halogen, a precursor or a large ligand, or was on Mo or a compound.", "A random 75 early fragments were searched again, about three times as hard and from another seed. In rev-vdW-DF2 that found a state over 0.1 eV lower (3% of a mean formation energy) in 6 of them, by at most 0.8 eV. The larger ones among them had had about 50 to 65 starts on PET-MAD, where later ones have 112."], "formation_energy_eV": {"reaction": "2 CH4(g) → CH2CH* + 2.5 H2(g)", "rev-vdW-DF2": 1.3, "r²SCAN+rVV10": 1.39, "optB88-vdW": 1.36, "RPBE": 2.14, "range": "0.84 eV, 54% of their mean size (0.09 eV without RPBE)", "signs": "agree"}, "in_rev-vdW-DF2": {"bonded": "C to 2 Ir; C to 1 Ir", "bonds_to_the_slab_Å": {"C1–Ir(s)": [2.09, 2.09], "C3–Ir(s)": [2.12]}, "own_bonds_Å": {"C1–H2": 1.1, "C1–C3": 1.48, "C3–H4": 1.1, "C3–H5": 1.1}, "bader_charge_e": -0.2, "bader_charges_e": {"C1": -0.24, "H2": 0.06, "C3": -0.1, "H4": 0.04, "H5": 0.04}, "work_function_eV": {"clean": 5.75, "with_it": 5.35}, "d_band_centre_of_the_bonded_atoms_when_clean_eV": -2.13, "largest_move_of_a_slab_atom_Å": 0.11, "wavenumbers_cm-1": "208 236 346 492 570 651 713 944 988 1045 1109 1377 2928 2945 2984", "poses_and_their_eV_above_it_on_the_structures_mesh": [["C to 2 Ir; C to 1 Ir", 0.0], ["C to 3 Ir; H to 1 Ir; C to 1 Ir", 0.15], ["C to 2 Ir (×2); H to 1 Ir", 0.28]], "structure_Å": "C1 0.00 0.00 1.66; H2 0.00 -0.80 2.42; C3 0.00 1.42 2.06; H4 -0.90 1.75 2.60; H5 0.91 1.75 2.59; Ir(s) -1.38 -0.25 0.10; Ir(s) 1.36 -0.26 0.10; Ir(s) -0.01 2.19 0.08"}, "doubts": ["Some of these results are doubtful; see the notes after them."], "notes_on_the_results": {"doubts": ["In DFT 1 of its 4 starts didn't stay whole, and the lowest of those became CH2C* + H*, so this minimum may be a high and short-lived one, whose energy is no guide to how strongly the face binds it."]}, "run_times": ["a search for a fragment's poses with the learned potential PET-MAD (101 atoms): 114 s on 16 vCPUs (AMD EPYC).", "relaxations with a learned potential, and not DFT (101 atoms): 9 s on one shared H100.", "rev-vdW-DF2 relaxation of a slab, 5 runs (96 to 101 atoms): 58 to 228 s each on 16 vCPUs (AMD EPYC).", "rev-vdW-DF2 single point on a slab, with a search for lower electronic states, 3 runs (96 to 101 atoms): 30 to 457 s each on 16 vCPUs (AMD EPYC).", "r²SCAN+rVV10 single point on a slab, with a search for lower electronic states, 2 runs (96 to 101 atoms): 206 to 272 s each on 16 vCPUs (AMD EPYC).", "optB88-vdW single point on a slab, with a search for lower electronic states, 2 runs (96 to 101 atoms): 52 to 72 s each on 16 vCPUs (AMD EPYC).", "RPBE single point on a slab, with a search for lower electronic states, 2 runs (96 to 101 atoms): 39 to 57 s each on 16 vCPUs (AMD EPYC).", "rev-vdW-DF2 force constants of an adsorbate by finite differences in the DFT code (101 atoms): 579 s on 16 vCPUs (AMD EPYC)."]}